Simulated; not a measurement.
{"formula": "La5Sn3", "space_group": "I4/mcm", "property": "Mössbauer parameters", "of": {"nucleus": "119Sn"}, "method": {"name": "r²SCAN", "program": "dft", "known_error": "In our tests its isomer shifts missed 27 measured ones by 0.12 mm/s on average, and its splittings were typically a quarter off, and too large for tin(II)."}, "notes": ["The parameters are for atoms at rest. Velocities are for the γ ray of 23.87 keV. The splitting has the sign of eQVzz, for the excited level's tabulated quadrupole moment Q of −132 mb (Stone, IAEA, INDC(NDS)-0833, 2021). A site's number counts its element's sites in the structure's order.", "The hyperfine field rests on the calculated magnetic order, leaves out its orbital and dipolar parts, and isn't given as a value. At Sb in Pd₂MnSb it was 15% too large (Phys. Rev. C 13, OSTI 7362589).", "The isomer shift is against CaSnO₃ or SnO₂, from the density at the nucleus by a straight line that is fitted to the measured shifts of 27 sites. How well it ranks similar crystals hasn't been tested.", "Spin–orbit coupling is left out, which can move the gradients at and beside Sn. In our tests it moved some heavy elements' by next to nothing, and Bi's in Bi₂Se₃ by over half.", "The gradients are those of the magnetic state, whose order, uneven filling of the orbitals or slight distortion can give a site a gradient or an asymmetry that the structure's symmetry forbids.", "Where the asymmetry is near 1, the signs and Vzz's axis say little.", "The remaining notes are on the crystal's structure and ground state.", "r²SCAN can give a metal moments that are too large, or that the real one lacks, and can choose the wrong order."], "structure": {"cell": {"a": 12.849, "c": 6.47}, "sites": [["La", "4b", 0, 0.5, 0.25], ["La", "16k", 0.0833, 0.2152, 0], ["Sn", "4a", 0, 0, 0.25], ["Sn", "8h", 0.1602, 0.6602, 0]], "relaxed_in": "r²SCAN", "starting_structure": "a calculated one from the Materials Project"}, "values": {"sites": {"Sn1": {"isomer_shift_mm_per_s": 1.92, "quadrupole_splitting_mm_per_s": -1.69, "Vzz_1e21_V_per_m2": 20.4, "asymmetry": 0, "Vzz_axis": "along c (towards a neighbouring Sn)", "contact_hyperfine_field_T": null}, "Sn2": {"isomer_shift_mm_per_s": 1.84, "quadrupole_splitting_mm_per_s": 0.74, "Vzz_1e21_V_per_m2": -7.92, "asymmetry": 0.88, "Vzz_axis": "at right angles to c", "contact_hyperfine_field_T": null}}, "mean_isomer_shift_mm_per_s": 1.87}, "ground_state": {"method": "r²SCAN", "program": "dft", "energy_above_hull_meV_per_atom": 0, "magnetic_order": "ferromagnetic"}, "notes_on_the_results": {"notes": ["At Sn1 the calculation gives a contact hyperfine field of −9.0 T, counted as positive along the crystal's net spin moment.", "At Sn2 the calculation gives a contact hyperfine field of −2.5 T, counted as positive along the crystal's net spin moment.", "By Löwdin's projections, Sn1's valence shell holds 1.37 s and 2.99 p electrons, of which the p orbital along the axis of Vzz holds 0.81 electrons, and the two across it 1.09 each on average; Sn2's valence shell holds 1.40 s and 3.18 p electrons, of which the p orbital along the axis of Vzz holds 1.06 electrons, and the two across it 1.06 each on average. These counts move charge from anions to cations, so they compare only between sites with like neighbours, and to about 0.03 electron. In our tests such counts followed large changes of a gradient, but not always those of about 10%. In a few test crystals an s electron was worth about +3.6 mm/s of shift, and a p electron −0.4."]}, "run_times": {"this_property": ["r²SCAN single point with electric field gradients, 2 runs (16 atoms, spin-polarised): 54 s (360 k-points) and 56 s (160 k-points) on 16 vCPUs (AMD EPYC).", "r²SCAN single point (16 atoms, 160 k-points, spin-polarised): 70 s on 16 vCPUs (AMD EPYC).", "Together these used 48 vCPU-minutes."]}}